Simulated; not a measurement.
{"series": "Core levels after adsorption of N2 on the close-packed faces of bare metals", "what_changes": "the metal", "about": "These values are gathered from the members' own records, and the series may have further members that aren't given here. A pair of members is compared in the methods that have both. The methods disagree on it if two put it in opposite orders, each by more than any stated margin, and it's otherwise too close to tell if one is within that margin. Signs are counted likewise. A percentage is null where the mean size is within the margin. Agreement between methods doesn't show that they're right.", "quantities": [{"quantity": "N 1s binding energy from the Fermi level, in eV", "methods_and_checks": ["Plane-wave PAW DFT in VASP 6.6.1, as the difference of total energies with and without a core hole, corrected on a surface for the hole's periodic images. Each functional takes the same structure, which r²SCAN+rVV10 in our DFT code relaxed, mostly from a learned potential's proposal. Each element's binding energies are tied to one measured line, so the functionals' agreement on their size shows little, and it's their changes between members that test them. The runs have a frozen core, and on our test molecules r²SCAN's 2p shifts of Al, Si, P and S were on average 6 to 7% larger than all-electron PySCF's, by up to 0.6 eV, and some metals' were off by as large a share or more. A small shift whose initial- and final-state parts nearly cancel can be off by a larger one. A member with unlike atoms of an element gives the sort that its note names. Unless the quantity names an element, that atom can be of another element from one member to the next, as the one that binds comes first. Outside metals each face has its own zero, its vacuum level, so a change of binding energy between faces includes that of their potentials, and spectra wouldn't show it as it stands. Members can differ in their site and coverage, and their own records have the known errors."], "members": [{"member": "bare Co(0001)", "note": "1s of N in N2, bonded to N, and to Co of the surface", "r²SCAN": 400.11, "RPBE": 400.05, "PBEsol": 400.24}, {"member": "bare Mo(110)", "note": "1s of N in N2, bonded to N, and to 3 Mo of the surface", "r²SCAN": 398.35, "RPBE": 398.41, "PBEsol": 398.63}, {"member": "bare Ru(0001)", "note": "1s of N in N2, bonded to N, and to Ru of the surface", "r²SCAN": 400.33, "RPBE": 400.12, "PBEsol": 400.29}, {"member": "bare Rh(111)", "note": "1s of N in N2, bonded to N, and to Rh of the surface", "r²SCAN": 400.54, "RPBE": 400.32, "PBEsol": 400.47}, {"member": "bare W(110)", "note": "1s of N in N2, bonded to N, and to 3 W of the surface; its sort is unchecked against measurements", "r²SCAN": 398.52, "RPBE": 398.57, "PBEsol": 398.77}, {"member": "bare Ir(111)", "note": "1s of N in N2, bonded to N, and to Ir of the surface", "r²SCAN": 400.66, "RPBE": 400.45, "PBEsol": 400.61}], "agreement": {"margin": 0.1, "all methods": {"on_each_member's_sign": {"agree": 6, "disagree": 0}, "on_each_pair's_order": {"agree": 14, "disagree": 0, "too_close_to_tell": 1}}, "RPBE against r²SCAN": {"on_each_member's_sign": {"agree": 6, "disagree": 0}, "on_each_pair's_order": {"agree": 14, "disagree": 0, "too_close_to_tell": 1}, "mean_difference": -0.0983, "mean_absolute_difference_as_percent_of_the_mean_size": 0.0, "mean_absolute_difference_in_changes_between_members_as_percent_of_their_mean_size": 13.1}, "PBEsol against r²SCAN": {"on_each_member's_sign": {"agree": 6, "disagree": 0}, "on_each_pair's_order": {"agree": 14, "disagree": 0, "too_close_to_tell": 1}, "mean_difference": 0.0833, "mean_absolute_difference_as_percent_of_the_mean_size": 0.0, "mean_absolute_difference_in_changes_between_members_as_percent_of_their_mean_size": 15.8}}}, {"quantity": "shift from free N2's N bonded to N, in eV", "methods_and_checks": ["Plane-wave PAW DFT in VASP 6.6.1, as the difference of total energies with and without a core hole, corrected on a surface for the hole's periodic images. Each functional takes the same structure, which r²SCAN+rVV10 in our DFT code relaxed, mostly from a learned potential's proposal. Each element's binding energies are tied to one measured line, so the functionals' agreement on their size shows little, and it's their changes between members that test them. The runs have a frozen core, and on our test molecules r²SCAN's 2p shifts of Al, Si, P and S were on average 6 to 7% larger than all-electron PySCF's, by up to 0.6 eV, and some metals' were off by as large a share or more. A small shift whose initial- and final-state parts nearly cancel can be off by a larger one. A member with unlike atoms of an element gives the sort that its note names. Unless the quantity names an element, that atom can be of another element from one member to the next, as the one that binds comes first. Outside metals each face has its own zero, its vacuum level, so a change of binding energy between faces includes that of their potentials, and spectra wouldn't show it as it stands. Members can differ in their site and coverage, and their own records have the known errors."], "members": [{"member": "bare Co(0001)", "note": "1s of N in N2, bonded to N, and to Co of the surface; counted from free N2's N bonded to N", "r²SCAN": -4.75, "RPBE": -4.84, "PBEsol": -4.54}, {"member": "bare Mo(110)", "note": "1s of N in N2, bonded to N, and to 3 Mo of the surface; counted from free N2's N bonded to N", "r²SCAN": -6.89, "RPBE": -6.82, "PBEsol": -6.52}, {"member": "bare Ru(0001)", "note": "1s of N in N2, bonded to N, and to Ru of the surface; counted from free N2's N bonded to N", "r²SCAN": -4.51, "RPBE": -4.69, "PBEsol": -4.42}, {"member": "bare Rh(111)", "note": "1s of N in N2, bonded to N, and to Rh of the surface; counted from free N2's N bonded to N", "r²SCAN": -4.2, "RPBE": -4.39, "PBEsol": -4.13}, {"member": "bare W(110)", "note": "1s of N in N2, bonded to N, and to 3 W of the surface; counted from free N2's N bonded to N; its sort is unchecked against measurements", "r²SCAN": -6.44, "RPBE": -6.43, "PBEsol": -6.2}, {"member": "bare Ir(111)", "note": "1s of N in N2, bonded to N, and to Ir of the surface; counted from free N2's N bonded to N", "r²SCAN": -3.66, "RPBE": -3.88, "PBEsol": -3.63}], "agreement": {"margin": 0.1, "all methods": {"on_each_member's_sign": {"agree": 6, "disagree": 0}, "on_each_pair's_order": {"agree": 15, "disagree": 0}}, "RPBE against r²SCAN": {"on_each_member's_sign": {"agree": 6, "disagree": 0}, "on_each_pair's_order": {"agree": 15, "disagree": 0}, "mean_difference": -0.1, "mean_absolute_difference_as_percent_of_the_mean_size": 2.5, "mean_absolute_difference_in_changes_between_members_as_percent_of_their_mean_size": 9.3}, "PBEsol against r²SCAN": {"on_each_member's_sign": {"agree": 6, "disagree": 0}, "on_each_pair's_order": {"agree": 15, "disagree": 0}, "mean_difference": 0.168, "mean_absolute_difference_as_percent_of_the_mean_size": 3.3, "mean_absolute_difference_in_changes_between_members_as_percent_of_their_mean_size": 10.1}}}, {"quantity": "shift from the substrate's own line, of a surface atom that the species has changed, in eV", "methods_and_checks": ["Plane-wave PAW DFT in VASP 6.6.1, as the difference of total energies with and without a core hole, corrected on a surface for the hole's periodic images. Each functional takes the same structure, which r²SCAN+rVV10 in our DFT code relaxed, mostly from a learned potential's proposal. Each element's binding energies are tied to one measured line, so the functionals' agreement on their size shows little, and it's their changes between members that test them. The runs have a frozen core, and on our test molecules r²SCAN's 2p shifts of Al, Si, P and S were on average 6 to 7% larger than all-electron PySCF's, by up to 0.6 eV, and some metals' were off by as large a share or more. A small shift whose initial- and final-state parts nearly cancel can be off by a larger one. A member with unlike atoms of an element gives the sort that its note names. Unless the quantity names an element, that atom can be of another element from one member to the next, as the one that binds comes first. Outside metals each face has its own zero, its vacuum level, so a change of binding energy between faces includes that of their potentials, and spectra wouldn't show it as it stands. Members can differ in their site and coverage, and their own records have the known errors."], "members": [{"member": "bare Co(0001)", "note": "2p3/2 of surface Co bonded to 9 Co, and to N of the species; its own record has a doubt", "r²SCAN": 0.03, "RPBE": 0.03, "PBEsol": 0.02}, {"member": "bare Mo(110)", "note": "3d5/2 of surface Mo bonded to 10 Mo, and to N of the species", "r²SCAN": 0.05, "RPBE": 0.02, "PBEsol": 0.03}, {"member": "bare Ru(0001)", "note": "3d5/2 of surface Ru bonded to 9 Ru, and to N of the species", "r²SCAN": -0.11, "RPBE": -0.1, "PBEsol": -0.1}, {"member": "bare Rh(111)", "note": "3d5/2 of surface Rh bonded to 9 Rh, and to N of the species", "r²SCAN": 0.19, "RPBE": 0.15, "PBEsol": 0.13}, {"member": "bare W(110)", "note": "4f7/2 of surface W bonded to 10 W, and to N of the species; its sort is unchecked against measurements", "r²SCAN": 0.09, "RPBE": 0.07, "PBEsol": 0.07}, {"member": "bare Ir(111)", "note": "4f7/2 of surface Ir bonded to 9 Ir, and to N of the species", "r²SCAN": 0.13, "RPBE": 0.12, "PBEsol": 0.12}], "agreement": {"margin": 0.1, "all methods": {"on_each_member's_sign": {"agree": 2, "disagree": 0, "too_close_to_tell": 4}, "on_each_pair's_order": {"agree": 6, "disagree": 0, "too_close_to_tell": 9}}, "RPBE against r²SCAN": {"on_each_member's_sign": {"agree": 2, "disagree": 0, "too_close_to_tell": 4}, "on_each_pair's_order": {"agree": 7, "disagree": 0, "too_close_to_tell": 8}, "mean_difference": -0.015, "mean_absolute_difference_as_percent_of_the_mean_size": null, "mean_absolute_difference_in_changes_between_members_as_percent_of_their_mean_size": 19.0}, "PBEsol against r²SCAN": {"on_each_member's_sign": {"agree": 2, "disagree": 0, "too_close_to_tell": 4}, "on_each_pair's_order": {"agree": 6, "disagree": 0, "too_close_to_tell": 9}, "mean_difference": -0.0183, "mean_absolute_difference_as_percent_of_the_mean_size": null, "mean_absolute_difference_in_changes_between_members_as_percent_of_their_mean_size": 21.2}}}]}